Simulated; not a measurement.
{"material": "In₂Se₃-tet on InSe", "family": "stacked monolayers of unlike semiconductors", "design": {"first": "InSe", "second": "In2Se3-tet"}, "method": "VASP, version 6.6.1. Each free sheet is relaxed in r²SCAN+rVV10 within its structure type, after a rough relaxation in PBEsol. Its band edges against the vacuum are HSE06's, plus the shift that spin–orbit coupling gives them in r²SCAN. A common cell of the two, strained by up to about 3% and relaxed in r²SCAN+rVV10, gives the binding energy, the spacing, and the dipole that joining makes, which is added to the free sheets' offsets.", "check_against_measurements": {"summary": "No barrier for electrons was scored against a measurement in this family. Five between dichalcogenides of Mo, W or Pt were missed by 0.07 eV on average (Baranowski 2017, Li 2021, Catanzaro 2023, Zhao 2024, Zhang 2025). The one that was found for another sheet, from MoS₂ into BN, is converted from two measurements for holes that disagree (Xing 2020, Huberich 2026), and the calculation is 1.3 eV under their mean. The barrier for holes failed its check, mostly through doubtful measurements that it missed by up to 2.8 eV, as from WSe₂ into SnS₂ (Zribi 2019). It was 0.4 to 0.5 eV too small into BN from three dichalcogenides (Ulstrup 2019, Sushko 2020, Magorrian 2022), and 0.4 too large from MoSe₂ into PbI₂ (Xiao 2020). From WS₂ into GaS it is 0.97 eV, against 0.58 for stoichiometric GaS and 0.92 for a sulphur-poor film (Lu 2021). The least change below is a guess from those misses. No binding energy was checked.", "properties": {"barrier for electrons": {"bar": "unchecked", "least_change_taken_as_resolved": "0.6 eV"}}, "failed": {"barrier for holes": "an error in a change of 1.12 eV, against a bar of 0.35 and 1.07 for predicting no change, mostly through three doubtful measurements among nine"}}, "no_result": "The search for the sheets' spacing did not settle.", "run_times": ["r²SCAN+rVV10 relaxation of a free sheet in VASP, on 8×8 k-points, 2 runs (4 to 5 atoms): 367 to 721 s each on 16 vCPUs (AMD EPYC).", "r²SCAN and HSE06 bands of a free sheet in VASP, on 12×12 k-points, 2 runs (4 to 5 atoms): 353 to 525 s each on 16 vCPUs (AMD EPYC, Intel Xeon).", "r²SCAN bands of a free sheet with spin–orbit coupling in VASP, on 24×24 k-points, 2 runs (4 to 5 atoms): 667 to 746 s each on 16 vCPUs (AMD EPYC).", "a step, with no result: 6,826 s on 60 vCPUs (AMD EPYC)."]}